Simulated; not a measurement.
{"formula": "Ba5(PO4)3Cl", "space_group": "P6_3/m", "property": "effective masses", "method": {"name": "r²SCAN without spin–orbit coupling or phonons, as the bare bands' conductivity masses, averaged over each edge's carriers at 300 K", "program": "The DFT code and BoltzTraP2 26.3.1", "known_error": "We have no test on bands as narrow as its holes', whose masses depend strongly on the functional, and whose real carriers often hop as small polarons, while in our tests the electrons' masses of 12 semiconductors were 8% off HSE06's."}, "notes": ["A carrier's mass is the harmonic mean over directions.", "The distance to the next band is the least at one k-point, among the states within 0.1 eV of the edge.", "The remaining notes are on the crystal's structure and ground state.", "The gap in r²SCAN is typically 20 to 30% too narrow, by our tests."], "values": {"electron_mass_mₑ": 0.9, "electron_masses_by_direction_mₑ": {"in the ab plane": 1.5, "along c": 0.5}, "electron_density_of_states_mass_mₑ": 0.84, "effective_density_of_conduction_states_at_300_K_per_cm3": 1.9e+19, "conduction_bottom_at": "Γ", "distance_to_the_next_conduction_band_eV": 0.18, "hole_mass_mₑ": 11, "hole_masses_by_direction_mₑ": {"in the ab plane": 34, "along c": 4.8}, "hole_density_of_states_mass_mₑ": 12, "effective_density_of_valence_states_at_300_K_per_cm3": 9.9e+20, "valence_top_at": "M", "distance_to_the_next_valence_band_eV": 0.0}, "structure": {"cell": {"a": 10.303, "c": 7.664}, "sites": [["Ba", "4f", "1/3", "2/3", 0.0009], ["Ba", "6h", 0.0148, 0.2607, 0.25], ["P", "6h", 0.4073, 0.3709, 0.25], ["O", "6h", 0.1353, 0.6579, 0.25], ["O", "6h", 0.537, 0.1181, 0.25], ["O", "12i", 0.0868, 0.3567, 0.5863], ["Cl", "2b", 0, 0, 0]], "relaxed_in": "r²SCAN", "starting_structure": "a measured one from the Crystallography Open Database"}, "ground_state": {"method": "r²SCAN", "program": "dft", "energy_above_hull_meV_per_atom": 0, "magnetic_order": "none"}, "run_times": {"this_property": ["r²SCAN single point with band energies, 5 runs (42 atoms, 3×3×3 k-mesh): from 14 s (bands at 16 k-points) to 2.0 min (bands at 320 k-points) on 16 vCPUs (AMD EPYC), summing to 5.6 min.", "BoltzTraP2, band interpolation and Boltzmann transport (42 atoms, 22 bands, 165 irreducible k-points): 8 s on 4 vCPUs (AMD EPYC).", "Together these used 90 vCPU-minutes."]}}